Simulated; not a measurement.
{"formula": "Cs6H3IBr2", "space_group": "C2/m", "property": "Bader charges", "method": {"name": "r²SCAN+rVV10, with Bader's analysis of the density", "program": "our DFT code", "known_error": "In our tests on over 100 crystals, our DFT code's and VASP's mean charges of an element differed by 0.01 e in the median, and by about 0.3 e at most, in perchlorates, where our DFT code's match a calculation with all the electrons."}, "notes": ["A Bader charge is not an oxidation state: in a salt it's usually smaller, and in an alloy it also counts how the atoms share the space.", "Our own script averages the atoms' charges, and gives any maximum of the density on a bond between two like atoms of a non-metal or metalloid to those atoms.", "The values leave out spin–orbit coupling.", "The remaining notes are on the crystal's structure and ground state.", "The gap in r²SCAN+rVV10 is typically 20 to 30% too narrow, by our tests."], "values": {"mean_charges_e": {"Cs": 0.79, "H": -0.77, "I": -0.79, "Br": -0.83}, "mean_basin_volumes_Å3": {"Cs": 42.1, "H": 22.8, "I": 58.7, "Br": 47.8}}, "structure": {"cell": {"a": 21.213, "b": 4.82, "c": 9.76, "beta": 104.16}, "sites": [["Cs", "4i", 0.1596, 0, 0.1006], ["Cs", "4i", 0.1794, 0, 0.5681], ["Cs", "4i", 0.4919, 0, 0.7851], ["H", "2a", 0, 0, 0], ["H", "4i", 0.3337, 0, 0.6705], ["I", "2c", 0, 0, 0.5], ["Br", "4i", 0.3334, 0, 0.1666]], "relaxed_in": "r²SCAN+rVV10", "starting_structure": "a calculated one from the Alexandria database"}, "ground_state": {"method": "r²SCAN+rVV10", "program": "our DFT code", "energy_above_hull_meV_per_atom": 49, "magnetic_order": "none"}, "run_times": {"this_property": ["Our DFT code, r²SCAN+rVV10 single point with Bader charges (12 atoms, 96 k-points): 18 s on 16 vCPUs (Intel Xeon)."]}}